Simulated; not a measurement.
{"material": "amorphous Al₅₁Zr₂₈Sr₂₁ oxide", "family": "amorphous high-κ oxides", "design": {"base": "Al", "second": "Zr", "second_percent": 28, "third": "Sr", "third_percent": 21, "fourth": null, "fourth_percent": 0, "nitrogen": 0}, "nominal_atomic_percent": {"Al": 20.12, "O": 60.55, "Sr": 8.28, "Zr": 11.05}, "method": "One cell of this glass, which learned potentials quenched from the melt and DFT then relaxed. One cell's values scatter about the glass's. Springs kept the hot anions from pairing. So fast a quench leaves more disorder than a real glass has, and the composition may really crystallise or unmix. VASP then calculated the cells in r²SCAN+rVV10 at one k-point, without spin. A cell counts as relaxed if no force is over 0.15 eV/Å. A learned potential proposes how the ions follow a strain or a field, and directions in which it slides are pinned. That can leave one cell's modulus a fifth too high. The moduli are Voigt's averages, an upper bound. Neighbours are counted within 1.32 times the cation's usual distance to its three nearest anions, and their means are over the cations. The mean bond length averages each kind of bond's median. The formation energy is from the elements' crystals and molecules, whose runs had their own cutoff and k-meshes, with no correction. The electrons' responses are plain r²SCAN's. The spectrum is of independent electrons on a finer mesh, with the empty bands raised by HSE06's shift. Tauc's line is fitted where α is 30,000 to 200,000 per cm, and no gap is given where it ends well below the cells' lowest transitions. The index is at 633 nm, from ε∞ in a finite field, with that spectrum's dispersion.", "check_against_measurements": {"summary": "Against measurements on dense films and bulk glasses of oxides and oxynitrides, this method's mean error, and its root-mean-square error in a change, were: density 1% low and 5% (45 cases); Young's modulus 18% low and 21% (29 cases); index 1% high and 3% (34 cases); dielectric constant κ 3% low and 37% (76 cases); Tauc gap 13% low and 23% (31 cases, and 1 with no value). Over amorphous materials of all sorts, they were 1% high and 2% for 50 bond lengths, and 1% high and 13% for 53 coordination numbers. No formation energy or thermal conductivity was compared.", "properties": {"density": {"bar": "met", "least_change_taken_as_resolved": "12%"}, "Young's modulus": {"bar": "missed, with an error in a change of 21% (23% among films), against a bar of 11% and 64% for predicting no change", "least_change_taken_as_resolved": "26%"}, "refractive index": {"bar": "missed, with an error in a change of 4.1% among films, against a bar of 3.5% and 19% for predicting no change", "least_change_taken_as_resolved": "7%"}, "dielectric constant κ": {"bar": "missed, with an error in a change of 37% (45% among films), against a bar of 15% and 90% for predicting no change", "least_change_taken_as_resolved": "57%"}, "Tauc gap": {"bar": "missed, with an error in a change of 23%, against a bar of 9% and 39% for predicting no change", "least_change_taken_as_resolved": "26%"}, "mean bond length": {"bar": "missed, with an error in a change of 2.7% among films, against a bar of 2% and 22% for predicting no change", "least_change_taken_as_resolved": "4%"}, "mean coordination number": {"bar": "missed, with an error in a change of 13% (15% among films), against a bar of 10% and 69% for predicting no change", "least_change_taken_as_resolved": "17%"}}}, "atoms_in_the_cell": {"Al": 20, "O": 60, "Sr": 8, "Zr": 11}, "density_g_per_cm3": 4.11, "youngs_modulus_gpa": 101.493, "mean_coordination": 5.436, "mean_bond_length_angstrom": 2.107, "formation_energy_ev_per_atom": -3.368, "static_dielectric_constant": 12.312, "refractive_index": 1.829, "tauc_gap_ev": 5.628, "bulk_modulus_gpa": 89.21, "shear_modulus_gpa": 38.726, "electronic_dielectric_constant": 3.265, "hse06_gap_between_levels_at_gamma_ev": 5.326, "failures": [], "structure_from_the_learned_potential": {"cubic_cell_side_angstrom": 10.904, "positions_angstrom": {"Al": [[7.559, 6.439, 1.998], [6.003, 1.326, 0.407], [4.95, 1.076, 6.393], [5.192, 3.93, 10.04], [1.677, 6.081, 4.633], [5.622, 3.652, 2.382], [10.294, 10.182, 8.448], [1.076, 0.968, 0.164], [0.827, 3.582, 4.38], [0.792, 3.338, 8.891], [6.983, 8.109, 5.829], [3.699, 2.266, 4.48], [0.933, 1.089, 3.04], [8.743, 7.321, 8.262], [4.536, 6.911, 5.563], [4.959, 7.373, 8.244], [3.293, 10.709, 1.367], [0.714, 6.095, 9.055], [8.001, 0.229, 6.036], [6.912, 6.084, 9.839]], "O": [[5.039, 2.092, 10.08], [6.192, 7.035, 4.651], [0.193, 5.223, 10.544], [2.831, 6.307, 1.323], [6.577, 2.436, 1.599], [8.754, 5.32, 4.359], [8.324, 7.221, 6.523], [6.771, 7.391, 8.615], [5.035, 10.877, 1.02], [1.72, 2.318, 7.755], [10.638, 3.711, 5.783], [7.529, 9.651, 5.206], [6.998, 4.254, 9.929], [6.609, 0.966, 6.786], [9.928, 3.354, 8.921], [3.669, 6.543, 7.275], [1.085, 9.911, 7.868], [9.027, 5.483, 1.549], [10.32, 6.388, 7.893], [7.785, 4.445, 6.663], [6.837, 3.309, 3.891], [8.109, 0.501, 2.402], [5.057, 5.953, 9.765], [2.57, 0.284, 10.196], [1.284, 7.623, 9.626], [3.227, 9.903, 3.0], [8.524, 7.597, 2.89], [6.802, 7.009, 0.502], [4.463, 0.627, 4.76], [10.661, 2.536, 3.292], [4.053, 3.692, 8.698], [4.709, 7.951, 2.089], [9.198, 2.658, 0.916], [1.94, 2.15, 4.314], [0.071, 6.628, 5.103], [10.643, 0.249, 9.944], [4.125, 3.287, 3.178], [3.9, 0.313, 7.599], [5.314, 8.245, 6.586], [2.117, 4.592, 5.398], [8.676, 6.201, 9.738], [2.415, 9.239, 0.652], [8.643, 9.496, 0.736], [8.758, 1.263, 4.84], [4.651, 4.212, 0.807], [0.96, 5.035, 3.266], [0.675, 10.74, 4.284], [6.186, 5.406, 2.473], [9.251, 0.189, 7.326], [1.608, 4.825, 8.302], [7.357, 0.758, 10.298], [2.243, 1.224, 1.686], [4.173, 2.685, 6.182], [0.508, 7.785, 2.551], [10.891, 0.417, 1.578], [4.878, 5.152, 5.676], [3.0, 7.275, 4.545], [4.256, 8.629, 9.247], [9.305, 8.825, 8.93], [1.453, 2.585, 10.358]], "Sr": [[2.586, 9.888, 5.457], [5.778, 9.927, 3.223], [9.57, 9.731, 3.423], [6.627, 9.313, 10.236], [10.18, 7.829, 0.212], [2.254, 3.906, 1.41], [0.098, 1.339, 6.129], [7.732, 2.425, 8.303]], "Zr": [[2.388, 9.229, 9.401], [2.603, 8.078, 2.318], [9.637, 5.331, 6.278], [3.282, 1.694, 8.884], [8.486, 2.294, 3.068], [4.79, 6.307, 0.986], [9.065, 0.459, 0.499], [3.324, 4.498, 7.012], [6.792, 4.952, 5.0], [9.304, 4.328, 10.667], [10.116, 6.323, 3.189]]}}, "structure_relaxed_by_dft": {"cubic_cell_side_angstrom": 10.898, "positions_angstrom": {"Al": [[7.555, 6.428, 2.006], [6.003, 1.331, 0.384], [4.94, 1.058, 6.407], [5.179, 3.947, 10.026], [1.68, 6.076, 4.634], [5.621, 3.648, 2.383], [10.291, 10.177, 8.444], [1.074, 0.97, 0.169], [0.836, 3.578, 4.377], [0.787, 3.335, 8.859], [6.982, 8.103, 5.815], [3.703, 2.264, 4.488], [0.944, 1.09, 3.041], [8.736, 7.324, 8.258], [4.537, 6.904, 5.564], [4.959, 7.375, 8.239], [3.28, 10.714, 1.325], [0.712, 6.098, 9.043], [7.995, 0.227, 6.03], [6.917, 6.076, 9.832]], "O": [[5.056, 2.103, 10.041], [6.186, 7.027, 4.645], [0.201, 5.221, 10.535], [2.828, 6.309, 1.316], [6.573, 2.434, 1.584], [8.744, 5.312, 4.366], [8.312, 7.208, 6.52], [6.77, 7.389, 8.614], [5.031, 10.878, 0.993], [1.718, 2.316, 7.729], [10.637, 3.706, 5.775], [7.533, 9.643, 5.19], [6.998, 4.249, 9.925], [6.603, 0.955, 6.787], [9.92, 3.353, 8.906], [3.675, 6.542, 7.272], [1.087, 9.923, 7.867], [9.02, 5.463, 1.564], [10.306, 6.394, 7.89], [7.774, 4.431, 6.666], [6.828, 3.297, 3.889], [8.119, 0.506, 2.4], [5.062, 5.939, 9.756], [2.592, 0.287, 10.229], [1.281, 7.627, 9.608], [3.23, 9.915, 2.969], [8.524, 7.587, 2.893], [6.804, 6.985, 0.507], [4.454, 0.621, 4.768], [10.664, 2.534, 3.287], [3.988, 3.717, 8.73], [4.723, 7.958, 2.069], [9.201, 2.651, 0.913], [1.945, 2.144, 4.319], [0.07, 6.61, 5.113], [10.649, 0.239, 9.947], [4.128, 3.29, 3.189], [3.887, 0.311, 7.616], [5.323, 8.243, 6.584], [2.122, 4.582, 5.387], [8.68, 6.203, 9.739], [2.382, 9.228, 0.647], [8.629, 9.488, 0.753], [8.749, 1.273, 4.843], [4.653, 4.205, 0.81], [0.965, 5.033, 3.262], [0.679, 10.733, 4.284], [6.184, 5.399, 2.488], [9.241, 0.187, 7.324], [1.585, 4.829, 8.27], [7.358, 0.747, 10.285], [2.238, 1.241, 1.684], [4.175, 2.675, 6.196], [0.515, 7.789, 2.573], [10.892, 0.414, 1.58], [4.87, 5.141, 5.676], [3.0, 7.273, 4.538], [4.259, 8.617, 9.264], [9.298, 8.828, 8.934], [1.456, 2.575, 10.324]], "Sr": [[2.577, 9.877, 5.45], [5.783, 9.948, 3.206], [9.572, 9.724, 3.415], [6.61, 9.295, 10.265], [10.194, 7.839, 0.227], [2.236, 3.915, 1.388], [0.086, 1.337, 6.12], [7.726, 2.415, 8.301]], "Zr": [[2.391, 9.232, 9.395], [2.607, 8.081, 2.318], [9.629, 5.313, 6.291], [3.268, 1.707, 8.893], [8.488, 2.304, 3.068], [4.788, 6.301, 0.983], [9.062, 0.461, 0.5], [3.32, 4.493, 7.005], [6.78, 4.946, 4.996], [9.298, 4.331, 10.664], [10.112, 6.321, 3.205]]}}, "run_times": ["melt and quench on the learned potential PET-MAD-S 1.6 (with VASP's single points, to correct its pressure), 6 runs (99 to 101 atoms): 2,652 to 3,058 s each on 4 vCPUs (Intel Xeon).", "r²SCAN+rVV10 relaxation in VASP, 6 runs (99 to 101 atoms): 243 to 1,036 s each on 16 vCPUs (AMD EPYC, Intel Xeon).", "r²SCAN response to a field in VASP, 4 runs (99 to 101 atoms): 1,527 to 1,927 s each on 16 vCPUs (AMD EPYC, Intel Xeon).", "r²SCAN+rVV10 force constants in VASP, 4 runs (99 to 101 atoms): 309 to 661 s each on 16 vCPUs (AMD EPYC, Intel Xeon).", "r²SCAN+rVV10 elastic constants in VASP, 6 runs (99 to 101 atoms): 502 to 1,426 s each on 16 vCPUs (AMD EPYC, Intel Xeon).", "HSE06 levels in VASP, 4 runs (99 to 101 atoms): 171 to 237 s each on 16 vCPUs (AMD EPYC, Intel Xeon).", "r²SCAN optical spectrum in VASP, 4 runs (99 to 101 atoms): 476 to 729 s each on 16 vCPUs (AMD EPYC, Intel Xeon)."]}